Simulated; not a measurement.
{"formula": "Gd3BiO3", "space_group": "C2/m", "property": "magnetic ground state among collinear orders", "method": {"name": "r²SCAN", "program": "dft", "known_error": "On compounds whose moments are Gd's in our tests, it told rightly whether a magnet has a net moment or is an antiferromagnet in 74 of 88, and gave a net moment to 14 of the 68 antiferromagnets."}, "notes": ["The moments are spins alone, and a site's is that within a sphere whose radius is about 0.4 of its atom's shortest bond.", "A label such as Gd1 counts that element's sites, in the structure's order.", "The values with spin–orbit coupling rest on a further run, with no atom moved and the spins started along c. All the others leave it out.", "The ground state's band edges weren't searched for again with spin–orbit coupling, so its gap with that may be too wide. The ground state's two gaps alone don't show whether spin–orbit coupling has inverted the bands."], "caution": "Some of these results are doubtful; see the notes after them.", "values": {"magnetic_order": "antiferromagnetic", "kind_of_order_is_decided_in_this_method": true, "net_moment_μB_per_formula_unit": 0.0, "site_moments_μB": {"Gd1": [6.86, -6.86], "Gd2": [6.83, -6.83], "Gd3": [6.83, -6.83]}, "with_spin_orbit": {"sizes_of_spin_moments_μB": {"Gd": 6.81}}, "without_it_on_the_same_k_points": {"sizes_of_spin_moments_μB": {"Gd": 6.84}}, "list_of_orders": [{"order": "the ground state's order (spins opposed in half of the Gd2–Gd2 pairs at 3.53 Å, all of the Gd2–Gd3 pairs at 3.69 Å, all of the Gd1–Gd2 pairs at 3.84 Å and none of the Gd3–Gd3 pairs at 4.62 Å)", "energy_meV_per_magnetic_atom": -9.2}, {"order": "spins opposed in half of the Gd2–Gd2 pairs at 3.53 Å, all of the Gd2–Gd3 pairs at 3.69 Å, all of the Gd1–Gd2 pairs at 3.84 Å and all of the Gd3–Gd3 pairs at 4.62 Å", "energy_meV_per_magnetic_atom": -9.2}, {"order": "spins opposed in half of the Gd2–Gd2 pairs at 3.53 Å, all of the Gd2–Gd3 pairs at 3.69 Å, none of the Gd1–Gd2 pairs at 3.84 Å and none of the Gd3–Gd3 pairs at 4.62 Å", "energy_meV_per_magnetic_atom": -6.9}, {"order": "spins opposed in all of the Gd2–Gd2 pairs at 3.53 Å, none of the Gd2–Gd3 pairs at 3.69 Å, all of the Gd1–Gd2 pairs at 3.84 Å and all of the Gd3–Gd3 pairs at 4.62 Å", "energy_meV_per_magnetic_atom": -5.7}, {"order": "parallel spins", "energy_meV_per_magnetic_atom": 0}]}, "structure": {"cell": {"a": 13.318, "b": 3.953, "c": 11.896, "beta": 118.63}, "sites": [["Gd", "4i", 0.1212, 0, 0.4404], ["Gd", "4i", 0.1292, 0, 0.9025], ["Gd", "4i", 0.347, 0, 0.7952], ["Bi", "4i", 0.3799, 0, 0.3195], ["O", "4i", 0.0626, 0, 0.1958], ["O", "4i", 0.3104, 0, 0.5912], ["O", "4i", 0.339, 0, 0.9873]], "relaxed_in": "r²SCAN", "starting_structure": "a calculated one from the Materials Project"}, "ground_state": {"method": "r²SCAN", "program": "dft", "energy_above_hull_meV_per_atom": 8}, "notes_on_the_results": {"notes": ["By their coarse meshes of k-points, the list's energies can be several meV off.", "Spins are opposed in half of the Gd2–Gd2 pairs at 3.53 Å and in half of the Gd1–Gd1 pairs at 3.61 Å.", "This is the lowest state found from 41 collinear starts. The list's distances and energies, per Gd, are from rougher runs with fewer k-points, on the structure relaxed from parallel spins. With the full k-points, and relaxed only where that promised a gain, this state lies 9.2 meV per Gd below parallel spins. The list leaves out further states, from −6.8 up.", "At its size, the gap in r²SCAN is typically 20 to 40% too narrow, by our tests, and can be under half the real one."]}}